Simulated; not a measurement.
{"formula": "GeSb2Te4", "space_group": "R3m", "property": "point defect", "of": {"defect": "N on Te's site", "site": ["Te", "3a", 0, 0, 0.1081]}, "method": {"name": "HSE06 supercell at one k-point, with the atoms held where r²SCAN+rVV10 left them after a search in PBEsol, and corrected for its size", "program": "VASP 6.6.1, with our DFT code for the band gap and the permittivities, and pydefect 0.10.1 for the correction", "known_error": "Only two deep acceptors' levels were checked, which were 0.06 and 0.13 eV deeper than measured."}, "notes": ["Only the nearest neighbours are listed, so longer bonds may be left out.", "A shallow level's depth isn't the hybrid's own, since the model takes its mass and permittivity from the study in r²SCAN.", "The remaining notes are on the crystal's structure and ground state.", "Without spin–orbit coupling, a narrow gap in r²SCAN+rVV10 of a compound of Sb, Te, Hg or Tl can be too wide as well as too narrow.", "With spin–orbit coupling a gap in r²SCAN+rVV10 is usually too narrow, so it needn't be nearer the real one than the gap without."], "caution": "Some of these results are doubtful; see the notes after them.", "values": {"host_band_gap_eV": 0.4, "stable_charges": [0, -1], "transition_levels": [{"charges": "0/-1", "above_valence_band_eV": 0.0, "below_conduction_band_eV": 0.4, "kind": "shallow acceptor"}]}, "structure": {"cell": {"a": 4.223, "c": 42.779}, "sites": [["Ge", "3a", 0, 0, 0], ["Sb", "3a", 0, 0, 0.2422], ["Sb", "3a", 0, 0, 0.4816], ["Te", "3a", 0, 0, 0.1081], ["Te", "3a", 0, 0, 0.3663], ["Te", "3a", 0, 0, 0.6164], ["Te", "3a", 0, 0, 0.8624]], "relaxed_in": "r²SCAN+rVV10", "starting_structure": "a calculated one from the Materials Project"}, "ground_state": {"method": "r²SCAN+rVV10", "program": "our DFT code", "energy_above_hull_meV_per_atom": 17, "magnetic_order": "none"}, "notes_on_the_results": {"notes": ["Charges from +1 to −1 were calculated, in a supercell of 49 atoms whose images lie 11.2 Å apart. There, at one mean-value k-point, away from Γ, VASP relaxed twelve defect structures with PBEsol, and then, with r²SCAN+rVV10, the best at each charge that the defect held. A relaxation stops, often at its first step in the second functional, once it is predicted to gain under 4 meV more in the first or 8 meV in the second, and that gain is counted. One that runs out of steps may have up to 50 meV left. The size correction (after Kumagai and Oba) uses a static permittivity of 23 to 141 by axis, from our DFT code's perturbation theory with r²SCAN. That functional gives this crystal a direct gap of only 0.33 eV, so the permittivity is a rough one, from a coarse k-mesh that avoids the points of high symmetry. Of three sites it is on the one that is lowest at a charge of −1, by 0.02 and 0.47 eV in PBEsol. Its other charges were started only there, and on another site its levels may differ. Of the four sites that Te has, only three were calculated.", "VASP then ran HSE06 on two of the defect's structures and on the perfect cell, with the atoms held. Those are the states that were stable in r²SCAN or might become so, and the hybrid hasn't tested any other charge. The valence-band top is the perfect cell's highest level, moved by r²SCAN's step from its k-point to the true top, and the gap of 0.4 eV is HSE06's by our DFT code. Spin–orbit coupling is left out, and may narrow that gap by up to a few tenths of an eV.", "As the Fermi level rises through the gap, the defect's charge goes from 0 to −1. (0/−1) is shallow: no deeper state of its hole was found, and a hydrogen-like model with a calculated band mass of 0.25 free-electron masses binds it by under 0.01 eV. No positive state was found to be stable in the gap.", "Counting from the valence-band top, the study from r²SCAN+rVV10's energies, in the same gap, has (0/−1) shallow, under 0.01 eV from the valence-band top by a hydrogen-like model.", "At a charge of −1, it has 3 Sb at 2.13 Å, where Te had 3 Sb at 2.98 Å, and lies 1.0 Å off the site.", "In HSE06 some of the charge is in a band at a charge of 0, so that state is left out.", "These further numbers aren't settled. A state at a charge of 0 isn't counted, since some of the charge is in a band. If it is counted, then by HSE06's own states, at 0 and −1, (0/−1) lies 0.28 eV inside the valence band. The energy of so spread a hole depends on the cell. At its one k-point, the perfect crystal's highest filled level lies 0.34 eV below the valence-band top, and the hole gains up to 0.08 eV by exchange with itself.", "The remaining notes are on the crystal's structure and ground state.", "The crystal's relaxation moved far from the starting structure.", "Another structure of this formula, one from Alexandria in space group R-3m, lies 9 meV per atom below the crystal."]}, "run_times": {"this_property": ["Our DFT code, r²SCAN single point, 2 runs (7 atoms): 5 s (49 k-points) and 11 s (196 k-points) on 4 vCPUs (AMD EPYC).", "Our DFT code, r²SCAN single point with band energies, 7 runs (7 atoms): from 9 s (100 k-points, bands at 4 k-points) to 18 s (121 k-points, bands at 88 k-points) on 4 vCPUs (AMD EPYC), summing to 84 s.", "Our DFT code, HSE06 single point with band energies, 2 runs (7 atoms, 100 k-points): 30 min (bands at 3 k-points) and 34 min (bands at 5 k-points) on 16 vCPUs (AMD EPYC).", "Our DFT code, r²SCAN DFPT permittivity and Born charges with their ground state (7 atoms, 49 k-points): 7.0 min on 4 vCPUs (AMD EPYC).", "Our DFT code, r²SCAN DFPT Γ-point phonons with their ground state (7 atoms, 49 k-points): 7.3 min on 16 vCPUs (AMD EPYC).", "pydefect, finite-size charge corrections, 12 runs: 2 to 3 s each on 4 vCPUs, summing to 27 s.", "Its runs, timed or not, include those on the perfect crystal, and the semilocal search for the defect's structures."]}}